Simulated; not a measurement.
{"formula": "MnCo4Ga3", "space_group": "Pmmm", "property": "phonon-limited electrical resistivity", "method": {"name": "Harmonic phonons and their coupling to each spin's electrons by linear response in PBEsol, without spin–orbit coupling, and then the Boltzmann equation with the spins held in the ground state's order, whose result our own script scales to the converged plasma energies", "program": "dft", "known_error": "It leaves out magnons and disorder of the spins, and in our tests it gave 0.24 to 0.79 times the measured resistivities of seven magnets that are ordered at 300 K, and Fe's current a polarisation of 21%, against 77% measured in a film (arXiv:2412.20531)."}, "notes": ["The mesh of phonons stands for a supercell 12 Å wide.", "The resistivity that is given without an axis is the inverse of the conductivity's mean over directions, any mean free path is a mean too, and each plasma energy a root mean square.", "Magnons and disorder of the spins are left out. They add to the resistivity and mix the two spins' currents, the more so the nearer the ordering temperature is, which isn't calculated here.", "A magnet's phonons are interpolated plainly, with no correction from the mesh for the Fermi surface, which can put λ a fifth or more off.", "These numbers are for spins that are held in order, which can itself make directions differ. If the real crystal orders only below 300 K, or not at all, then at 300 K its current isn't polarised, and any disordered moments may scatter more than the phonons do.", "It's in PBEsol since we don't run r²SCAN's linear response on magnets.", "The remaining notes are on the crystal's structure and ground state.", "r²SCAN puts the magnetic metals Cr, Fe and Co too low in energy beside many of their compounds, so one that has been made can seem unstable, most of all where that element is among its competing phases.", "r²SCAN can give a metal moments that are too large, or that the real one lacks, and can choose the wrong order."], "caution": "Some of these results are doubtful; see the notes after them.", "values": {"resistivity_300K_microohm_cm": 19, "resistivity_by_axis_300K_microohm_cm": {"a": 16, "b": 19, "c": 26}, "current_weighted_mean_free_path_300K_nm": 13, "currents_spin_polarisation_towards_the_majority_percent": -10, "largest_size_of_that_polarisation_along_any_direction_percent": 33, "carriers_by_spin": {"majority": {"plasma_energy_eV": 2.5, "states_at_fermi_level_per_eV_per_atom": 0.33, "electron_phonon_coupling_lambda": 0.23, "transport_electron_phonon_coupling": 0.23}, "minority": {"plasma_energy_eV": 1.6, "states_at_fermi_level_per_eV_per_atom": 0.15, "electron_phonon_coupling_lambda": 0.075, "transport_electron_phonon_coupling": 0.08}}}, "structure": {"cell": {"a": 2.946, "b": 3.997, "c": 7.98}, "sites": [["Mn", "1a", 0, 0, 0], ["Co", "1f", 0.5, 0.5, 0], ["Co", "1h", 0.5, 0.5, 0.5], ["Co", "2s", 0.5, 0, 0.255], ["Ga", "1c", 0, 0, 0.5], ["Ga", "2r", 0, 0.5, 0.2424]], "relaxed_in": "r²SCAN", "starting_structure": "a calculated one from the Alexandria database"}, "ground_state": {"method": "r²SCAN", "program": "dft", "energy_above_hull_meV_per_atom": 8, "magnetic_order": "ferrimagnetic"}, "notes_on_the_results": {"notes": ["The values aren't for the structure given, but for the one to which it relaxes again in PBEsol, where its volume is 3.1% smaller and its cell's proportions change by 2%. The moments within its atoms' spheres are 36% below the ground state's, and its net moment is 4.47 μB per formula unit, against the ground state's 5.08.", "The current is shared between the spins by Ziman's formula, as if only phonons scattered, and no collision flipped a spin. Its polarisation is then −10% in the mean over directions, and runs from −33% to +18% with the direction.", "Any mean free path isn't scaled to the converged plasma energies, and its convergence wasn't checked. With an eighth of the points on the mesh for the Fermi surface, the resistivity differs by up to 1%. For a spin that carries much of the current, the density of states on the mesh for the Fermi surface is 6% below the converged one, so λ is probably about as much too low. The phonons' own mesh wasn't refined. At q = (0, 0, 0.5), q = (0, 0.5, 0), q = (0, 0.5, 0.5), q = (0.5, 0, 0), q = (0.5, 0.5, 0) and q = (0.5, 0.5, 0.5) in the reciprocal axes of the cell that is given, where a distortion would double the primitive cell, the phonons are merely interpolated, so an instability there could be missed.", "The remaining notes are on the crystal's structure and ground state.", "The crystal lies 8 meV per atom above another structure of this formula, one built by analogy with a form of NbCo₄Ga₃, in space group R-3m."]}, "run_times": {"this_property": ["PBEsol single point, 2 runs (8 atoms, spin-polarised): 8 s (96 k-points) and 38 s (980 k-points) on 4 vCPUs (Intel Xeon).", "PBEsol relaxation (8 atoms, 420 k-points, spin-polarised, 8 steps): 19 s on 16 vCPUs (Intel Xeon).", "PBEsol DFPT electron–phonon coupling with its ground state and Boltzmann resistivity (8 atoms, 486 k-points, 18-point q-mesh, 9,216-point fine k- and q-mesh, spin-polarised): 57 min on 60 vCPUs (Intel Xeon).", "Together these used 57 vCPU-hours."]}}